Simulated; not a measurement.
{"formula": "Sn2I3Br", "space_group": "P-3m1", "property": "electric field gradients and quadrupole couplings", "method": {"name": "r²SCAN+rVV10", "program": "dft", "known_error": "In our tests on 74 crystals, 83 quadrupole couplings of various elements lay typically 10% from the measured ones, and within 25% four times in five, though small ones can be far off."}, "notes": ["The gradients are for atoms at rest. Vzz is the tensor's principal value of largest size. A coupling is the size of eQVzz/h, for the isotope's tabulated quadrupole moment Q (Stone, IAEA, INDC(NDS)-0833, 2021). A site's number counts its element's sites in the structure's order.", "Spin–orbit coupling is left out, which can move the gradients at and beside Sn and I. In our tests it moved some heavy elements' by next to nothing, and Bi's in Bi₂Se₃ by over half.", "The remaining notes are on the crystal's structure and ground state.", "The gap of a halide in r²SCAN+rVV10 is typically 25 to 35% too narrow, by our tests.", "With spin–orbit coupling a gap in r²SCAN+rVV10 is usually too narrow, so it needn't be nearer the real one than the gap without."], "structure": {"cell": {"a": 8.846, "c": 6.951}, "sites": [["Sn", "1a", 0, 0, 0], ["Sn", "3e", 0.5, 0, 0], ["I", "6i", 0.1669, 0.8331, 0.2725], ["Br", "2d", "1/3", "2/3", 0.7702]], "relaxed_in": "r²SCAN+rVV10", "starting_structure": "a calculated one from the Alexandria database"}, "values": {"sites": {"Sn1": {"Vzz_1e21_V_per_m2": 0.56, "asymmetry": 0.0}, "Sn2": {"Vzz_1e21_V_per_m2": 5.59, "asymmetry": 0.1}, "I": {"Vzz_1e21_V_per_m2": 3.74, "asymmetry": 0.41, "isotope": "127I", "quadrupole_coupling_size_MHz": 62.3, "highest_NQR_line_MHz": 18.1}, "Br": {"Vzz_1e21_V_per_m2": -3.02, "asymmetry": 0.0, "Vzz_axis": "along c", "isotope": "79Br", "quadrupole_coupling_size_MHz": 22.5, "highest_NQR_line_MHz": 11.3}}}, "ground_state": {"method": "r²SCAN+rVV10", "program": "dft", "energy_above_hull_meV_per_atom": 25, "magnetic_order": "none"}, "notes_on_the_results": {"notes": ["By Löwdin's projections, Br's p orbital along the axis of Vzz holds 1.82 electrons, and the two across it 1.77 each on average. These counts move charge from anions to cations, so they compare only between sites with like neighbours, and to about 0.03 electron. In our tests an imbalance of under 0.2 electron followed the gradient poorly."]}, "run_times": {"this_property": ["r²SCAN+rVV10 single point with electric field gradients (12 atoms, 150 k-points): 13 s on 16 vCPUs (Intel Xeon).", "r²SCAN+rVV10 single point (12 atoms, 150 k-points): 19 s on 16 vCPUs (Intel Xeon).", "Together these used 8.5 vCPU-minutes."]}}